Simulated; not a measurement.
{"formula": "C12H16Cl3N8Rh", "space_group": "P-1", "property": "orbital make-up of the electronic states", "method": {"name": "r²SCAN+rVV10, with Löwdin's projections of the states", "program": "our DFT code", "known_error": "In our tests on 61 crystals, our DFT code and VASP agreed within 0.05 eV on a centre and 1 point on a share nine times in ten, but another choice of orbitals often changes a share by 10 to 60% of itself, and typically moves a centre by 0.1 eV, or by 0.3 for an early metal's d and 0.7 for a metal's p."}, "notes": ["Our DFT code projects the states on free atoms' orbitals, made orthogonal by Löwdin's method, and our own script averages over energy, so counts and shares are approximate.", "A shell's centre is the mean energy of the middle 80% of its filled states, over all its element's atoms, and its marks are the means around their 10% and 90% points. Its count includes its share of the bonds, so a formally empty shell has one too.", "Energies are from the valence-band top, and states are counted down to −12 eV. A shell may have gaps between its marks, so its centre is a mean and needn't be a level. Weight in a distant band can pull a mark far out, and the centre too.", "The shares of the highest filled and the lowest empty state are means over any states that are degenerate with them. Those within 0.3 eV can differ, since a flatter band nearby can outweigh that state.", "The rest of the states lies in shells that aren't named, such as most elements' outer s, or in no orbital, as between the atoms. Most metals' empty p shells aren't projected on, so their neighbours' counts and shares take in part of that weight.", "The remaining notes are on the crystal's structure and ground state.", "In a crystal of molecules, the gap in r²SCAN+rVV10 was typically 35 to 45% narrower than by G₀W₀ in our tests."], "caution": "Some of these results are doubtful; see the notes after them.", "values": {"filled_shells": {"Rh 4d": {"electrons_per_atom": 7.5, "centre_eV": -2.27, "lower_mark_eV": -5.9, "upper_mark_eV": -0.2}, "C 2p": {"electrons_per_atom": 2.8, "centre_eV": -4.79, "lower_mark_eV": -9.8, "upper_mark_eV": -1.0}, "N 2p": {"electrons_per_atom": 3.3, "centre_eV": -5.8, "lower_mark_eV": -10.3, "upper_mark_eV": -1.2}, "H 1s": {"electrons_per_atom": 0.6, "centre_eV": -6.95, "lower_mark_eV": -10.3, "upper_mark_eV": -4.6}, "Cl 3p": {"electrons_per_atom": 5.6, "centre_eV": -1.55, "lower_mark_eV": -3.4, "upper_mark_eV": -0.5}}, "shares_within_0.3_eV_of_the_valence_band_top_percent": {"Rh 4d": 45, "C 2p": 32, "N 2p": 14, "Cl 3p": 8, "the rest": 1}, "shares_within_0.3_eV_of_the_conduction_band_bottom_percent": {"Rh 4d": 49, "Cl 3p": 32, "N 2p": 7, "C 2p": 1, "H 1s": 1, "the rest": 10}, "shares_of_the_highest_filled_state_percent": {"Rh 4d": 46, "C 2p": 33, "N 2p": 18, "Cl 3p": 3, "the rest": 1}, "shares_of_the_lowest_empty_state_percent": {"Rh 4d": 49, "Cl 3p": 32, "N 2p": 6, "C 2p": 1, "H 1s": 1, "the rest": 10}}, "structure": {"cell": {"a": 7.828, "b": 8.283, "c": 14.426, "alpha": 101.93, "beta": 91.58, "gamma": 110.39}, "sites": [["Rh", "1a", 0, 0, 0], ["Rh", "1f", 0.5, 0, 0.5], ["C", "2i", 0.0138, 0.5017, 0.881], ["C", "2i", 0.0299, 0.3902, 0.5796], ["C", "2i", 0.0676, 0.1194, 0.7333], ["C", "2i", 0.0702, 0.5394, 0.3579], ["C", "2i", 0.0979, 0.0205, 0.2941], ["C", "2i", 0.095, 0.771, 0.4726], ["C", "2i", 0.145, 0.0834, 0.212], ["C", "2i", 0.1907, 0.575, 0.926], ["C", "2i", 0.2092, 0.7451, 0.9753], ["C", "2i", 0.3929, 0.7433, 0.7289], ["C", "2i", 0.4014, 0.9114, 0.773], ["C", "2i", 0.4313, 0.7529, 0.6359], ["N", "2i", 0.0162, 0.9872, 0.1393], ["N", "2i", 0.0536, 0.7733, 0.9607], ["N", "2i", 0.0636, 0.3757, 0.0976], ["N", "2i", 0.1115, 0.1359, 0.8262], ["N", "2i", 0.2441, 0.6547, 0.3739], ["N", "2i", 0.2611, 0.7976, 0.4433], ["N", "2i", 0.4406, 0.0105, 0.7081], ["N", "2i", 0.4599, 0.916, 0.624], ["H", "2i", 0.0317, 0.4174, 0.3043], ["H", "2i", 0.0645, 0.6271, 0.1633], ["H", "2i", 0.0752, 0.8687, 0.5289], ["H", "2i", 0.158, 0.2058, 0.6945], ["H", "2i", 0.1731, 0.4471, 0.5718], ["H", "2i", 0.1744, 0.0702, 0.3638], ["H", "2i", 0.1987, 0.3948, 0.1129], ["H", "2i", 0.2304, 0.2152, 0.8676], ["H", "2i", 0.2642, 0.1897, 0.2012], ["H", "2i", 0.295, 0.5172, 0.9236], ["H", "2i", 0.3257, 0.8481, 0.0189], ["H", "2i", 0.3511, 0.6448, 0.3365], ["H", "2i", 0.3699, 0.6312, 0.7603], ["H", "2i", 0.3848, 0.9684, 0.845], ["H", "2i", 0.4439, 0.6543, 0.5776], ["H", "2i", 0.4613, 0.1435, 0.7206], ["Cl", "2i", 0.3149, 0.1689, 0.0154], ["Cl", "2i", 0.3398, 0.1904, 0.5446], ["Cl", "2i", 0.4705, 0.5937, 0.2003]], "relaxed_in": "r²SCAN+rVV10", "starting_structure": "a measured one from the Crystallography Open Database"}, "ground_state": {"method": "r²SCAN+rVV10", "program": "our DFT code", "energy_above_hull_meV_per_atom": 250, "magnetic_order": "none"}, "notes_on_the_results": {"notes": ["What a shell has below the lowest energy that is counted, as in the 2s bands of N, O and F, is left out, so its count can be short. That limit may run through a band here, so the marks and centres of N 2p and H 1s may depend on it."]}, "run_times": {"this_property": ["Our DFT code, r²SCAN+rVV10 single point with density of states (80 atoms, 48 k-points, 256-point k-mesh for the density of states): 6.8 min on 16 vCPUs (Intel Xeon)."]}}